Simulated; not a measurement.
{"formula": "Li4Y3US8", "space_group": "R-3m", "property": "electric field gradients and quadrupole couplings", "method": {"name": "r²SCAN", "program": "dft", "known_error": "In our tests on 74 crystals, none a known magnet or with a U, 83 quadrupole couplings lay typically 10% from the measured ones, but small ones can be far off, and in four salts with nearly degenerate d orbitals Fe's Mössbauer splittings were mostly 1.6 to 3 times too large."}, "notes": ["The gradients are for atoms at rest. Vzz is the tensor's principal value of largest size. A coupling is the size of eQVzz/h, for the isotope's tabulated quadrupole moment Q (Stone, IAEA, INDC(NDS)-0833, 2021). A site's number counts its element's sites in the structure's order.", "Spin–orbit coupling is left out, which can move the gradients at and beside U. In our tests it moved some heavy elements' by next to nothing, and Bi's in Bi₂Se₃ by over half.", "The gradients are those of the magnetic state, whose order, uneven filling of the orbitals or slight distortion can give a site a gradient or an asymmetry that the structure's symmetry forbids. Where it makes a site's atoms differ, the largest is given. An NQR line leaves out the hyperfine field of that order, which would split it.", "The remaining notes are on the crystal's structure and ground state.", "A partly filled 5f shell has several states in r²SCAN, and a calculation can end in one that is up to 0.1 eV per atom above the lowest, with another gap and another ranking of the magnetic orders.", "The ground state's moments on uranium are the spins alone, without the orbital moments that spin–orbit coupling brings. The real moments on uranium, and their order, may be quite different, or they may vanish.", "r²SCAN puts the filled 5f levels of uranium too high and the empty ones too low, which can close a gap, and then makes its magnetic order unreliable.", "r²SCAN can give a metal moments that are too large, or that the real one lacks, and can choose the wrong order."], "caution": "Some of these results are doubtful; see the notes after them.", "values": {"sites": {"Li1": {"Vzz_1e21_V_per_m2": 0.01}, "Li2": {"Vzz_1e21_V_per_m2": 0.03}, "Y": {"Vzz_1e21_V_per_m2": 1.18, "asymmetry": 0.09}, "U": {"Vzz_1e21_V_per_m2": null}, "S1": {"Vzz_1e21_V_per_m2": -0.4, "asymmetry": 0.0, "isotope": "33S", "quadrupole_coupling_size_MHz": 0.679, "highest_NQR_line_MHz": 0.339}, "S2": {"Vzz_1e21_V_per_m2": -1.04, "asymmetry": 0.64, "isotope": "33S", "quadrupole_coupling_size_MHz": 1.74, "highest_NQR_line_MHz": 0.926}}}, "structure": {"cell": {"a": 7.87, "c": 18.545}, "sites": [["Li", "3a", 0, 0, 0], ["Li", "9e", 0.5, 0, 0], ["Y", "9d", 0.5, 0, 0.5], ["U", "3b", 0, 0, 0.5], ["S", "6c", 0, 0, 0.2498], ["S", "18h", 0.1691, 0.8309, 0.584]], "relaxed_in": "r²SCAN", "starting_structure": "a calculated one from the Alexandria database"}, "ground_state": {"method": "r²SCAN", "program": "dft", "energy_above_hull_meV_per_atom": 20, "magnetic_order": "ferromagnetic", "kind_of_order_is_decided_in_this_method": false}, "notes_on_the_results": {"notes": ["In 10²¹ V/m², Vzz comes out as +4.73 (asymmetry 0.00) at U. That isn't given as a value, since the f shell may be partly filled, and this calculation can't be relied on for which of its orbitals are filled.", "At Y, S1 and S2, a coarser mesh of k-points may change the gradient by up to a quarter, or by 0.04 × 10²¹ V/m² where it is small.", "At Li1 the asymmetry comes out as 0.00, with Vzz along c, and 7Li's coupling and highest NQR line as 0.014 and 0.007 MHz. Only Vzz is given as a value, and it shows only that the gradient is near zero, since in a metal so small a one may be mostly the k-mesh's noise.", "At Li2 the asymmetry comes out as 0.04, with Vzz at 51° to its shortest bond (to S), and 7Li's coupling and highest NQR line as 0.027 and 0.013 MHz. Only Vzz is given as a value, and it shows only that the gradient is near zero, since in a metal so small a one may be mostly the k-mesh's noise.", "The remaining notes are on the crystal's structure and ground state.", "The magnetic order is undecided, since the lowest states are too close to rank with confidence.", "The ground state's bands, in r²SCAN, touch or overlap only slightly, and that functional can close a real gap.", "Spin–orbit coupling takes the ground state's density of states at the Fermi level from 0.05 to 0.07 per eV per atom."]}, "run_times": {"this_property": ["r²SCAN single point with electric field gradients, 2 runs (16 atoms, spin-polarised): 42 s (7×7×7 k-mesh) and 66 s (676 k-points) on 16 vCPUs (Intel Xeon)."]}}